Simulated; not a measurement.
{"formula": "Cs3AgSn2Cl9", "space_group": "P-3m1", "property": "optical response and colour of a metal", "method": {"name": "r²SCAN+rVV10", "program": "dft", "known_error": "In our tests on 21 metals, its reflectance near 633 nm missed the measured one by 4 percentage points in the median, but by 19 to 28 in copper, TiN and AuAl₂, and in an earlier test by 38 in VN."}, "notes": ["The spectrum is that of independent particles, without local fields or spin–orbit coupling. The free electrons' damping isn't calculated, but taken as 0.1 eV. The transitions between bands are smeared by 0.1 eV, and their lifetimes, which would smooth peaks and dips, are left out.", "A reflectance is a flat surface's at normal incidence, and the colour is that of its mirror reflection in daylight. They and ε are means over polarisations. The film is free-standing and has that mean ε, and the sunlight is AM1.5G. The sphere is far smaller than the wavelength, and a value for a range is a mean over photon energy. The dip is the lowest clear local minimum from 390 to 750 nm, and its place is only rough.", "The lowest plasmon is taken as the first energy at which ε₁ rises through zero with an ε₂ under 2, or under 5 if that zero is sharp. The strongest peak of energy loss can lie far higher."], "caution": "The crystal's structure or ground state is in some doubt; see the notes after the results.", "structure": {"cell": {"a": 7.548, "c": 9.259}, "sites": [["Cs", "1a", 0, 0, 0], ["Cs", "2d", "1/3", "2/3", 0.3381], ["Ag", "1b", 0, 0, 0.5], ["Sn", "2d", "1/3", "2/3", 0.8229], ["Cl", "3e", 0.5, 0, 0], ["Cl", "6i", 0.1673, 0.8327, 0.6635]], "relaxed_in": "r²SCAN+rVV10", "starting_structure": "a calculated one from the Alexandria database"}, "values": {"unscreened_plasma_energy_of_free_electrons_eV": 1.75, "least_unscreened_plasma_energy_over_polarisations_eV": 1.51, "polarisation_of_plasmon_and_onset": "along c", "lowest_plasmon_eV": 1.01, "interband_onset_eV": 1.87, "width_of_clear_window_above_plasmon_eV": 0.87, "reflectance_percent": {"450 nm": 17, "550 nm": 8, "633 nm": 15, "650 nm": 15}, "permittivity_at_633_nm": {"ε1": 4.1, "ε2": 2.1}, "dip_in_reflectance": {"wavelength_nm": 540, "reflectance_percent": 7}, "interband_ε2": {"0.5 eV": 0.19, "0.75 eV": 0.7, "1 eV": 2.1, "1.25 eV": 1.6, "1.5 eV": 0.66, "2 eV": 2.3, "3 eV": 1.4, "5 eV": 2.1}, "colour_CIELAB": {"L*": 40, "a*": 14, "b*": -11, "C*": 17}, "sunlight_absorbed_by_an_opaque_piece_percent": 85, "daylight_through_a_10_nm_film_percent": 84, "width_of_hyperbolic_range_eV": 0.21, "absorption_of_a_small_sphere_in_water_um2_per_um3": {"400 to 700 nm": 8.3, "700 to 1350 nm": 5.0}, "mean_interband_ε2_from_800_to_2500_nm": 1.2}, "ground_state": {"method": "r²SCAN+rVV10", "program": "dft", "energy_above_hull_meV_per_atom": 54, "magnetic_order": "none"}, "notes_on_the_results": {"notes": ["The free electrons' plasma energy is 1.75 eV (1.5 across c and 2.2 along c). The plasmon is given for light polarised along c, where the crystal conducts best. With the transitions between bands, the lowest plasmon lies at 1.01 eV, where that polarisation's ε₁ rises through zero and ε₂, with the free electrons' part, is 1.2. By axis, the lowest plasmons are: 0.60 eV across c and 1.01 eV along c.", "Up to 8 eV, the mean ε₂ of the transitions between bands has 5 peaks, of which the lowest in energy and the most prominent are 2.4 at 1.1 eV, 2.4 at 2.0 eV, 3.0 at 2.8 eV and 2.6 at 4.8 eV. For light polarised along c, the ε₂ of the transitions between bands first reaches 1 at 1.87 eV. It stays under 1 from the plasmon up to 1.87 eV, which is a clear window of 0.87 eV.", "At 633 nm, depending on the polarisation, it reflects 17% across c and 11% along c, a contrast of 6 points.", "Between 0.5 and 5 eV, a small sphere of it in water absorbs with its most prominent peak at 0.76 eV, where its cross-section for each volume is 19 μm² per μm³ and ε is −3.3 + 1.5i for the polarisation that absorbs most. By 5 eV that cross-section has risen further, to 24. The sphere's plasmon needs ε₁ near −3.5 and a small ε₂.", "From 0.67 eV to 0.88 eV the crystal is hyperbolic: ε₁ is negative for one polarisation and positive for another, and in both larger in size than ε₂. The loss matters least at 0.78 eV, where ε is 2.8 + 1.5i across c and −2.9 + 1.5i along c. Its lower end is set by the positive ε₁, and just beyond it ε is 1.1 + 1.2i across c. Its upper end is set by the negative ε₁, and just beyond it ε is −1.2 + 1.2i along c.", "The remaining notes are on the crystal's structure and ground state.", "The ground state's Fermi level lies about 0.4 eV below a gap of about 1.8 eV, with 1 hole between them for every 15 atoms.", "In our runs, under 1% of the halogen-rich crystals that began from a measured structure were metals without moments. So the real crystal may distort, split its valences or take moments, and have a gap, though HSE06 seldom opened one in such a metal's own structure."]}, "run_times": {"this_property": ["r²SCAN+rVV10 single point with independent-particle optics (15 atoms, 144 k-points, 192 bands, k·p interpolation between the k-points): 43 s on 16 vCPUs (Intel Xeon)."]}}